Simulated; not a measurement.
{"formula": "KSrF3", "space_group": "Pmmn", "property": "point defect", "of": {"defect": "Sr vacancy"}, "method": {"name": "r²SCAN supercell at one k-point, searched from several starting structures in PBEsol, corrected for its size, and set against HSE06's band edges", "program": "VASP 6.6.1, with our DFT code for the band edges and the permittivity, our DFT code for the search for higher spins, and pydefect 0.10.1 for the correction"}, "notes": ["The remaining notes are on the crystal's structure and ground state.", "The gap of a halide in r²SCAN is typically 25 to 35% too narrow, by our tests."], "caution": "Some of these results are doubtful; see the notes after them.", "values": {"host_band_gap_eV": 8.23, "stable_charges": [0, -1, -2], "transition_levels": [{"charges": "0/-1", "above_valence_band_eV": 1.44, "below_conduction_band_eV": 6.79}, {"charges": "-1/-2", "above_valence_band_eV": 1.64, "below_conduction_band_eV": 6.59}], "formation_energy_with_fermi_level_at_valence_band_top_eV": {"0": 2.78, "-1": 4.22, "-2": 5.86}, "formation_energy_with_fermi_level_in_mid_gap_eV": -2.36, "growth_for_these_energies": {"favours_the_defect": "most", "chemical_potentials_from_elements_at_0_K_eV": {"Sr": -10.54}, "in_equilibrium_with": ["the phases into which the crystal would decompose, in its place", "F₂ gas at 1000 K and 1 bar", "solid SrF₂ from the Materials Project"]}, "opposite_growth": {"chemical_potentials_from_elements_at_0_K_eV": {"Sr": -1.01}, "in_equilibrium_with": ["the phases into which the crystal would decompose, in its place", "elemental K", "solid KF from the Materials Project", "solid SrF₂ from the Materials Project"], "adds_to_formation_energy_eV": 9.54}, "unpaired_electrons": {"0": null, "-1": 1, "-2": 0}, "capture_of_a_carrier": {"charge_before": -1, "captures": "electron", "zero_phonon_line_eV": 6.59, "relaxation_energy_eV": null, "mean_phonon_energy_meV": null, "huang_rhys_factor": null, "classical_barrier_to_nonradiative_capture_eV": null, "emission_peak_if_radiative_eV": null, "emission_width_at_300_K_eV": null}}, "structure": {"origin_choice": 2, "cell": {"a": 3.801, "b": 6.02, "c": 7.861}, "sites": [["K", "2a", 0.25, 0.25, 0.1234], ["Sr", "2b", 0.25, 0.75, 0.3866], ["F", "2b", 0.25, 0.75, 0.0874], ["F", "4e", 0.25, 0.5074, 0.6419]], "relaxed_in": "r²SCAN", "starting_structure": "a calculated one from the Alexandria database"}, "ground_state": {"method": "r²SCAN", "program": "our DFT code", "energy_above_hull_meV_per_atom": 65, "magnetic_order": "none"}, "notes_on_the_results": {"notes": ["By its imaginary polar vibration the perfect crystal would distort at 0 K, and these numbers are for the undistorted form.", "Charges from +2 to −2 were calculated, in a supercell of 50 atoms whose images lie 9.7 Å apart. There, at one mean-value k-point, away from Γ, VASP relaxed 26 defect structures with PBEsol, and then, with r²SCAN, the best at each charge that the defect held. A relaxation stops, often at its first step in the second functional, once it is predicted to gain under 4 meV more in the first or 8 meV in the second, and that gain is counted. One that runs out of steps may have up to 50 meV left. The size correction (after Kumagai and Oba) uses a static permittivity taken as 6 to 107 by axis. In our DFT code's perturbation theory with r²SCAN a polar vibration is imaginary, at 53i cm⁻¹, so the crystal has no static permittivity of its own, and that vibration is taken as real and very soft.", "Aligned by the mean electrostatic potential, HSE06's valence-band top lies 1.05 eV below r²SCAN's, and its conduction-band bottom 0.29 eV above r²SCAN's, whose gap is 6.89 eV with the supercell's settings. Unless it is said below, a deep level stays put while those edges move, so its depth changes by that edge's shift.", "At a charge of −2, its 7 nearest F (at first 2.35 to 2.48 Å away) move about 0.3 Å outwards. At a charge of −1, with one unpaired electron and 85% of the atoms' spin on two F, one F atom nearby moves 2.6 Å, and then has 1 F at 2.07 Å and 1 Sr at 2.47 Å. At a charge of 0, with two unpaired electrons and 95% of the atoms' spin on four F, one F atom nearby moves 2.8 Å, and then has 1 F at 2.06 Å, while one other F atom moves 1.6 Å.", "These energies put the crystal 65 meV per atom above its competing phases of other formulas, so it is taken as level with them, which narrows the chemical potentials' range or fixes them.", "Where a closed shell's last filled and first empty orbitals lay close in energy and were at least partly localised, our DFT code relaxed it in r²SCAN both without spin and as a triplet. For the charge of 0, where they lay 0.88 eV apart, the triplet was then relaxed in VASP too, and there it lies 0.07 eV lower than the closed shell, and so takes its place. So the spin at 0 is unsure in r²SCAN. No state with opposed spins and no net moment was sought.", "At a charge of −1 the defect can capture an electron from the conduction-band bottom, which frees 6.59 eV. The energy that the atoms then give to phonons is too sensitive to the small forces that were left on the initial structure, so it isn't given, and nor is what follows from it. Any error in HSE06's gap passes into these energies.", "At a charge of +2, 0 and −2 at least one starting structure didn't settle, or rearranged the whole cell, and is left out. At a charge of 0 or above, the vacancy's holes can bond the anions around it in many ways. So further starting structures brought those anions together, or moved one towards the empty site. The most promising new structures, if any, were also relaxed in r²SCAN, and count where it finds them clearly lower. A still lower one isn't ruled out.", "F₂ is taken as no richer than at 1000 K and 1 bar, and all else is at 0 K. With the Fermi level less than 5.30 eV below the conduction-band bottom its energy is below zero, so it would form until it had pushed the Fermi level back. No growth is in equilibrium with so unstable a crystal. Its own atoms' chemical potentials are on average 0.06 eV higher than those that are used, and one element's may be many times that, which would shift the formation energies, but not the levels.", "The charge −1 is stable by only 0.10 eV, which is within this method's error, so it may not be stable at all. Each charge's spin was chosen at a k-point that splits degenerate levels, and in PBEsol unless another came close there or a triplet was run as above, so a higher one may be the true one. Only the nearest neighbours are listed, so longer bonds may be left out. HSE06 often makes so wide a gap too narrow, by a few tenths of an eV or, in the widest, by over 2 eV, so levels may lie further from one edge or both than is given, and one just inside the true gap may be missed. The edges' error also passes into the formation energies of charged states, and of those with a shallow or localised carrier.", "Another form of this crystal is 1 meV per atom lower, so this one may be unstable to a distortion that this supercell can't hold."], "on_the_method": {"known_error": "This sort of defect wasn't checked systematically, but donors' levels deeper than 0.1 eV were 0.4 eV from measured ones on average, and anion vacancies' 0.6 eV; formation energies were 0.5 eV off for Schottky and Frenkel pairs, nearly all in halides, and a like calculation of neutral oxygen vacancies was 0.8 eV off."}}, "run_times": {"this_property": ["Our DFT code, r²SCAN single point (10 atoms, 48 k-points): 8 s on 4 vCPUs (Intel Xeon).", "Our DFT code, HSE06 single point with band energies (10 atoms, 45 k-points, bands at 1 k-point): 21 s on 16 vCPUs (Intel Xeon).", "Our DFT code, r²SCAN single point with band energies (10 atoms, 108 k-points, bands at 4 k-points): 7 s on 4 vCPUs (Intel Xeon).", "Our DFT code, r²SCAN DFPT Γ-point phonons, permittivity and Born charges with their ground state (10 atoms, 48 k-points, further k-points of its own for the field's response): 16 s on 16 vCPUs (Intel Xeon).", "pydefect, finite-size charge corrections, 18 runs: 2 to 5 s each on 4 vCPUs, summing to 56 s.", "Our DFT code, r²SCAN relaxation of a supercell's atoms, to compare its spins, 2 runs (49 atoms, 1 k-point): 85 s (3 steps) and 17 min (spin-polarised, 17 steps) on 4 vCPUs (Intel Xeon).", "Its runs, timed or not, include those on the perfect crystal, and any on an element, but not those behind its hull of competing phases."]}}